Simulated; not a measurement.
{"formula": "CaMg2SbAs", "space_group": "P3m1", "property": "Seebeck coefficient against doping and temperature", "of": {"carriers": "holes"}, "method": {"name": "Boltzmann equation at a constant relaxation time, on HSE06's bands with spin–orbit coupling, as our own script fitted them to its levels and r²SCAN's", "program": "The DFT code and BoltzTraP2 26.3.1", "known_error": "In our only tests with gaps over 1 eV in r²SCAN, on three oxides and TiCoSb, whose gaps reach 2.2 eV, it fell short of all 14 measured coefficients, typically by a third."}, "notes": ["BoltzTraP2 interpolated the bands from 431 k-points that symmetry leaves distinct, and misses further points near the edges by about 1 meV.", "Each mass is that of one parabolic band with as many holes and the same conductivity or Seebeck coefficient.", "The values without an axis are for grains of all orientations side by side.", "While one sign of carrier conducts, the coefficient depends on how the relaxation time changes with energy, and not on its length. The second set of values has scattering in proportion to the density of states, which in doped crystals missed measurements by more, nearly always falling short, and sometimes had the wrong sign.", "Doping only moves the Fermi level in the static crystal's bands, which is crude at 10²¹ per cm³. Phonon drag and polarons are left out, and whether the crystal can be so doped or so heated isn't calculated.", "The remaining notes are on the crystal's structure and ground state.", "The gap in r²SCAN+rVV10 is typically 20 to 30% too narrow, by our tests.", "With spin–orbit coupling a gap in r²SCAN+rVV10 is usually too narrow, so it needn't be nearer the real one than the gap without."], "caution": "Some of these results are doubtful; see the notes after them.", "values": {"net_doping_per_cm3": [1e+18, 1e+19, 1e+20, 1e+21], "seebeck_coefficient_microvolt_per_K": {"300 K": [399, 219, 93, 25], "600 K": [524, 330, 160, 51], "900 K": [590, 395, 210, 77]}, "seebeck_coefficient_with_scattering_by_density_of_states_microvolt_per_K": {"300 K": [309, 135, 48, 5], "600 K": [431, 241, 94, 12], "900 K": [502, 307, 135, 24]}, "seebeck_coefficient_by_axis_microvolt_per_K": {"a": {"300 K": [390, 210, 89, 26], "600 K": [517, 324, 158, 53], "900 K": [587, 392, 210, 80]}, "c": {"300 K": [445, 260, 103, 20], "600 K": [550, 354, 167, 43], "900 K": [601, 403, 211, 68]}}, "conductivity_over_relaxation_time_1e18_per_ohm_m_s": {"300 K": [0.065, 0.61, 5.3, 37], "600 K": [0.055, 0.55, 5.1, 36], "900 K": [0.05, 0.49, 4.7, 35]}, "conductivity_over_relaxation_time_by_axis_1e18_per_ohm_m_s": {"a": {"300 K": [0.081, 0.75, 6.0, 42], "600 K": [0.064, 0.63, 5.7, 41], "900 K": [0.057, 0.56, 5.3, 40]}, "c": {"300 K": [0.032, 0.33, 4.1, 26], "600 K": [0.037, 0.37, 3.9, 25], "900 K": [0.036, 0.36, 3.6, 25]}}, "undoped_seebeck_coefficient_microvolt_per_K": {"900 K": -237}, "undoped_seebeck_coefficient_with_scattering_by_density_of_states_microvolt_per_K": {"900 K": 252}, "undoped_seebeck_coefficient_by_axis_microvolt_per_K": {"a": {"900 K": -324}, "c": {"900 K": 276}}, "undoped_conductivity_over_relaxation_time_1e18_per_ohm_m_s": {"900 K": 0.0022}, "undoped_conductivity_over_relaxation_time_by_axis_1e18_per_ohm_m_s": {"a": {"900 K": 0.0029}, "c": {"900 K": 0.00097}}, "undoped_carriers_of_each_sign_per_cm3": {"900 K": 1.8e+16}, "fermi_level_below_the_valence_band_top_eV": {"300 K": [-0.05, 0.02, 0.13, 0.43], "600 K": [-0.17, -0.05, 0.11, 0.42], "900 K": [-0.32, -0.14, 0.07, 0.41]}, "conductivity_mass_in_electron_masses": {"300 K": [0.43, 0.46, 0.53, 0.77], "600 K": [0.51, 0.52, 0.56, 0.79], "900 K": [0.57, 0.57, 0.6, 0.81]}, "seebeck_mass_in_electron_masses": {"300 K": [0.48, 0.52, 0.71, 0.82], "600 K": [0.63, 0.65, 0.72, 0.85], "900 K": [0.71, 0.72, 0.75, 0.89]}, "highest_power_factor_over_relaxation_time_1e10_W_per_m_K2_s": {"300 K": 4.6, "600 K": 13, "900 K": 24}, "doping_at_that_power_factor_per_cm3": {"300 K": 9e+19, "600 K": 2e+20, "900 K": 3e+20}, "seebeck_coefficient_at_that_power_factor_microvolt_per_K": {"300 K": 96, "600 K": 127, "900 K": 138}, "with_a_coefficient_of_at_least_100_microvolt_per_K": {"highest_power_factor_over_relaxation_time_1e10_W_per_m_K2_s": {"300 K": 4.6}, "doping_at_that_power_factor_per_cm3": {"300 K": 8e+19}, "seebeck_coefficient_at_that_power_factor_microvolt_per_K": {"300 K": 102}}, "gap_of_these_bands_eV": 1.36}, "structure": {"cell": {"a": 4.494, "c": 7.31}, "sites": [["Ca", "1a", 0, 0, 0], ["Mg", "1b", "1/3", "2/3", 0.3447], ["Mg", "1c", "2/3", "1/3", 0.6075], ["Sb", "1b", "1/3", "2/3", 0.7442], ["As", "1c", "2/3", "1/3", 0.2387]], "relaxed_in": "r²SCAN+rVV10", "starting_structure": "a calculated one from the Open Quantum Materials Database"}, "ground_state": {"method": "r²SCAN+rVV10", "program": "dft", "energy_above_hull_meV_per_atom": 24, "magnetic_order": "none"}, "notes_on_the_results": {"notes": ["The bands are r²SCAN's, corrected by a fit to HSE06's own levels at 44 k-points. Near the edges the fit misses a point that is left out of it by about 2 meV, on average.", "The bands have a gap of 1.36 eV, against a gap of 1.19 eV in r²SCAN with spin–orbit coupling.", "Within 0.3 eV of their top, the valence bands have maxima at Γ (one valley) and at Γ (one valley, 0.07 eV lower).", "The undoped values hang on the gap, and the coefficient above all on the assumption that electrons and holes have the same relaxation time. At 900 K the two sets disagree even in its sign, so the bands alone don't settle it. At 900 K they hold only for a perfect crystal, since a real one's defects can outnumber so few carriers. At 300 and 600 K the gap is too wide for the sums to give them.", "The highest power factor is sought among the dopings of 10¹⁷ to 10²¹ per cm³ that give the coefficient the carriers' own sign, and leave the Fermi level within 0.5 eV of the gap. At 300 K its coefficient is under 100 μV/K in size, so the carriers' own conduction of heat would leave a poor thermoelectric."]}, "run_times": {"this_property": ["r²SCAN single point, 2 runs (5 atoms): 7 s (100 k-points) and 9 s (375 k-points) on 4 vCPUs (AMD EPYC).", "r²SCAN single point with band energies, 2 runs (5 atoms, 100 k-points): 7 s (bands at 25 k-points) and 14 s (bands at 69 k-points) on 4 vCPUs (AMD EPYC).", "r²SCAN+SOC single point with band energies, 2 runs (5 atoms, 100 k-points): 16 s (bands at 12 k-points) and 28 s (bands at 44 k-points) on 4 vCPUs (Intel Xeon).", "r²SCAN+SOC single point with band energies, 4 runs (5 atoms, 100 k-points): from 13 s (bands at 61 k-points) to 20 s (bands at 110 k-points) on 16 vCPUs (Intel Xeon), summing to 68 s.", "Gaussian-process model of a hybrid's correction to the bands, 3 runs: 1 to 2 s each on 4 vCPUs (Intel Xeon), summing to 4 s.", "HSE06+SOC single point with band energies, 2 runs (5 atoms, 75 k-points, light settings): 84 s (bands at 14 k-points) and 3.9 min (bands at 18 k-points) on 16 vCPUs (Intel Xeon).", "BoltzTraP2, band interpolation and Boltzmann transport (5 atoms, 10 bands, 431 irreducible k-points): 25 s on 4 vCPUs (Intel Xeon).", "BoltzTraP2, band interpolation and search for valleys (5 atoms, 10 bands, 431 irreducible k-points): 22 s on 4 vCPUs (Intel Xeon).", "Together these used 1.9 vCPU-hours."]}}